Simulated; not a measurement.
{"formula": "Bi(BF4)3", "space_group": "P6_3/m", "property": "Bader charges", "method": {"name": "r²SCAN, with Bader's analysis of the density", "program": "our DFT code", "known_error": "In our tests on over 100 crystals, our DFT code's and VASP's mean charges of an element differed by 0.01 e in the median, and by about 0.3 e at most, in perchlorates, where our DFT code's match a calculation with all the electrons."}, "notes": ["A Bader charge is not an oxidation state: in a salt it's usually smaller, and in an alloy it also counts how the atoms share the space.", "Our own script averages the atoms' charges, and gives any maximum of the density on a bond between two like atoms of a non-metal or metalloid to those atoms.", "The values leave out spin–orbit coupling.", "The remaining notes are on the crystal's structure and ground state.", "Without spin–orbit coupling, the gap in r²SCAN of a compound of Pb, Bi or Po can be far wider than the real one, as it is in PbTe and Bi₂Te₃.", "With spin–orbit coupling a gap in r²SCAN is usually too narrow, so it needn't be nearer the real one than the gap without."], "structure": {"cell": {"a": 8.947, "c": 5.754}, "sites": [["Bi", "2c", "1/3", "2/3", 0.25], ["B", "6h", 0.3836, 0.0923, 0.25], ["F", "6h", 0.0245, 0.4738, 0.25], ["F", "6h", 0.2123, 0.0115, 0.25], ["F", "12i", 0.2018, 0.7456, 0.5515]], "relaxed_in": "r²SCAN", "starting_structure": "a guess, made by putting other elements into another crystal's structure, and relaxing or resizing it with learned potentials"}, "values": {"mean_charges_e": {"Bi": 2.43, "B": 2.52, "F": -0.83}, "mean_basin_volumes_Å3": {"Bi": 15.2, "B": 1.0, "F": 14.4}}, "ground_state": {"method": "r²SCAN", "program": "our DFT code", "energy_above_hull_meV_per_atom": 0, "magnetic_order": "none"}, "notes_on_the_results": {"notes": ["The basins leave out 4% of the cell, where the density is under 0.001 electrons per bohr³."]}, "run_times": {"this_property": ["Our DFT code, r²SCAN single point with Bader charges (32 atoms, 175 k-points): 16 s on 16 vCPUs (AMD EPYC)."]}}